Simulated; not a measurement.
{"formula": "LuAlO3", "space_group": "Cmcm", "property": "effective masses", "method": {"name": "r²SCAN without spin–orbit coupling or phonons, as the bare bands' conductivity masses, averaged over each edge's carriers at 300 K", "program": "The DFT code and BoltzTraP2 26.3.1", "known_error": "In our tests against HSE06 with spin–orbit coupling, r²SCAN's mean masses were 8% off for the electrons of 12 semiconductors and 13% off for the holes of nine, which were mostly too light."}, "notes": ["A carrier's mass is the harmonic mean over directions.", "The distance to the next band is the least at one k-point, among the states within 0.1 eV of the edge.", "r²SCAN puts lutetium's filled 4f level too high, so it may form the valence top here or mix into it, where a real crystal's doesn't.", "The remaining notes are on the crystal's structure and ground state.", "The gap in r²SCAN is typically 20 to 30% too narrow, by our tests."], "caution": "The crystal's structure or ground state is in some doubt; see the notes after the results.", "values": {"electron_mass_mₑ": 0.4, "electron_masses_by_direction_mₑ": {"along b": 0.39, "along a": 0.39, "along c": 0.43}, "electron_density_of_states_mass_mₑ": 0.4, "effective_density_of_conduction_states_at_300_K_per_cm3": 6.3e+18, "conduction_bottom_at": "Γ", "distance_to_the_next_conduction_band_eV": 1.36, "hole_mass_mₑ": 1.3, "hole_masses_by_direction_mₑ": {"along c": 0.9, "along b": 1.5, "along a": 1.6}, "hole_density_of_states_mass_mₑ": 1.3, "effective_density_of_valence_states_at_300_K_per_cm3": 3.6e+19, "valence_top_at": "Γ", "distance_to_the_next_valence_band_eV": 0.04}, "structure": {"cell": {"a": 11.059, "b": 6.355, "c": 10.317}, "sites": [["Lu", "4a", 0, 0, 0], ["Lu", "8e", 0.3323, 0, 0], ["Al", "4c", 0, 0.3804, 0.25], ["Al", "8g", 0.1397, 0.8063, 0.25], ["O", "4c", 0, 0.9461, 0.25], ["O", "8f", 0, 0.3169, 0.0831], ["O", "8g", 0.1361, 0.5272, 0.25], ["O", "16h", 0.1758, 0.1574, 0.5875]], "relaxed_in": "r²SCAN", "starting_structure": "a calculated one from the Materials Project"}, "ground_state": {"method": "r²SCAN", "program": "dft", "energy_above_hull_meV_per_atom": 112, "magnetic_order": "none"}, "notes_on_the_results": {"notes": ["The remaining notes are on the crystal's structure and ground state.", "Started from a learned potential's guess instead, DFT relaxes the crystal into another form, with space group P6_3/mmc and 11.29 Å³ per atom, which is 29 meV per atom lower.", "Another structure of this formula, one from the Materials Project in space group Pnma, lies 104 meV per atom below the crystal."]}, "run_times": {"this_property": ["r²SCAN single point with band energies, 6 runs (30 atoms, 24 k-points): from 9 s (bands at 21 k-points) to 38 s (bands at 320 k-points) on 16 vCPUs (AMD EPYC), summing to 2.4 min.", "BoltzTraP2, band interpolation and Boltzmann transport (30 atoms, 5 bands, 293 irreducible k-points): 8 s on 4 vCPUs (Intel Xeon).", "Together these used 38 vCPU-minutes."]}}